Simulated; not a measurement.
{"formula": "Ge2Ta2O7", "space_group": "Cmc2_1", "property": "infrared spectrum", "method": {"name": "r²SCAN, from the harmonic vibrations at Γ and the Born charges", "program": "dft", "known_error": "In our tests of r²SCAN on 200 measured infrared and Raman lines of 41 crystals, half of the frequencies were within 1.6% and nine in ten within 7%, soft ones worst, but no intensity was compared with a measurement."}, "notes": ["By symmetry, the optical modes are 11A2, seen in Raman spectra alone; and 21A1 + 10B1 + 21B2, seen in both Raman and infrared spectra.", "Only a few kinds of bond are examined in naming a mode's motion, so it may also stretch others.", "The lines are at their harmonic, transverse frequencies, and a negative one is imaginary. Stability away from Γ wasn't calculated. Intensities are areas, averaged over directions and for a mole of the formula as it's written. A relative one has the largest as 100, and is null where symmetry forbids the line. Brackets give the direction of the field that is absorbed. Only the main shares of the kinetic energy are given.", "The values leave out spin–orbit coupling.", "The remaining notes are on the crystal's structure and ground state.", "The gap in r²SCAN is typically 20 to 30% too narrow, by our tests."], "caution": "Some of these results are doubtful; see the notes after them.", "structure": {"cell": {"a": 3.907, "b": 26.117, "c": 5.691}, "sites": [["Ge", "4a", 0, 0.0672, 0], ["Ge", "4a", 0, 0.2116, 0.3516], ["Ta", "4a", 0, 0.3374, 0.4053], ["Ta", "4a", 0, 0.4449, 0.9353], ["O", "4a", 0, 0.0577, 0.3508], ["O", "4a", 0, 0.1495, 0.9347], ["O", "4a", 0, 0.2768, 0.2201], ["O", "4a", 0, 0.2981, 0.6849], ["O", "4a", 0, 0.3863, 0.1219], ["O", "4a", 0, 0.4059, 0.603], ["O", "4a", 0, 0.494, 0.1676]], "relaxed_in": "r²SCAN", "starting_structure": "a calculated one from the Alexandria database"}, "values": {"infrared_active_lines": 52, "strongest_line_cm-1": null, "as_calculated_for_the_unstable_structure": {"strongest_line_cm-1": null, "its_intensity_km_per_mol": null, "total_intensity_km_per_mol": 16701, "highest_polar_longitudinal_frequency_cm-1": 908, "lines": [{"frequency_cm-1": -181, "symmetry": "A2", "relative_intensity": null, "raman_active": true, "kinetic_energy": "Ge 58%, O 41%", "motion": "stretches Ge–O"}, {"frequency_cm-1": -172, "symmetry": "B1 (∥ a)", "relative_intensity": 100, "raman_active": true, "kinetic_energy": "Ge 53%, O 46%", "motion": "stretches Ge–O"}, {"frequency_cm-1": -116, "symmetry": "B1 (∥ a)", "relative_intensity": 50, "raman_active": true, "kinetic_energy": "Ge 76%, O 23%", "motion": "stretches Ge–O"}, {"frequency_cm-1": -104, "symmetry": "A2", "relative_intensity": null, "raman_active": true, "kinetic_energy": "Ge 86%", "motion": "stretches Ge–O"}, {"frequency_cm-1": 38, "symmetry": "B2 (∥ b)", "relative_intensity": 4, "raman_active": true, "kinetic_energy": "Ta 60%, Ge 22%, O 18%"}, {"frequency_cm-1": 62, "symmetry": "A2", "relative_intensity": null, "raman_active": true, "kinetic_energy": "Ta 80%"}, {"frequency_cm-1": 70, "symmetry": "A1 (∥ c)", "relative_intensity": 3, "raman_active": true, "kinetic_energy": "Ge 47%, Ta 33%, O 20%"}, {"frequency_cm-1": 81, "symmetry": "A1 (∥ c)", "relative_intensity": 2, "raman_active": true, "kinetic_energy": "Ge 52%, Ta 32%, O 16%"}, {"frequency_cm-1": 83, "symmetry": "B1 (∥ a)", "relative_intensity": 0, "raman_active": true, "kinetic_energy": "Ta 89%"}, {"frequency_cm-1": 94, "symmetry": "A2", "relative_intensity": null, "raman_active": true, "kinetic_energy": "Ta 96%"}, {"frequency_cm-1": 105, "symmetry": "B2 (∥ b)", "relative_intensity": 1, "raman_active": true, "kinetic_energy": "Ge 51%, Ta 28%, O 20%"}, {"frequency_cm-1": 115, "symmetry": "B2 (∥ b)", "relative_intensity": 10, "raman_active": true, "kinetic_energy": "Ta 47%, Ge 38%, O 15%"}, {"frequency_cm-1": 117, "symmetry": "A1 (∥ c)", "relative_intensity": 5, "raman_active": true, "kinetic_energy": "Ta 37%, Ge 33%, O 29%"}, {"frequency_cm-1": 125, "symmetry": "A1 (∥ c)", "relative_intensity": 0, "raman_active": true, "kinetic_energy": "Ge 59%, Ta 37%"}, {"frequency_cm-1": 136, "symmetry": "A2", "relative_intensity": null, "raman_active": true, "kinetic_energy": "O 63%, Ge 27%"}, {"frequency_cm-1": 140, "symmetry": "B1 (∥ a)", "relative_intensity": 39, "raman_active": true, "kinetic_energy": "O 45%, Ta 29%, Ge 26%"}, {"frequency_cm-1": 143, "symmetry": "B2 (∥ b)", "relative_intensity": 0, "raman_active": true, "kinetic_energy": "Ge 72%, O 25%"}, {"frequency_cm-1": 150, "symmetry": "B2 (∥ b)", "relative_intensity": 0, "raman_active": true, "kinetic_energy": "Ge 65%, O 20%"}, {"frequency_cm-1": 153, "symmetry": "A1 (∥ c)", "relative_intensity": 6, "raman_active": true, "kinetic_energy": "Ta 42%, Ge 37%, O 21%"}, {"frequency_cm-1": 176, "symmetry": "B2 (∥ b)", "relative_intensity": 3, "raman_active": true, "kinetic_energy": "Ta 39%, Ge 36%, O 24%"}, {"frequency_cm-1": 177, "symmetry": "A1 (∥ c)", "relative_intensity": 0, "raman_active": true, "kinetic_energy": "Ge 38%, O 33%, Ta 30%"}, {"frequency_cm-1": 195, "symmetry": "A1 (∥ c)", "relative_intensity": 0, "raman_active": true, "kinetic_energy": "Ge 37%, Ta 36%, O 27%"}, {"frequency_cm-1": 222, "symmetry": "A2", "relative_intensity": null, "raman_active": true, "kinetic_energy": "O 85%"}, {"frequency_cm-1": 223, "symmetry": "B1 (∥ a)", "relative_intensity": 48, "raman_active": true, "kinetic_energy": "O 70%, Ta 18%"}, {"frequency_cm-1": 230, "symmetry": "B2 (∥ b)", "relative_intensity": 3, "raman_active": true, "kinetic_energy": "Ta 49%, Ge 32%, O 19%"}, {"frequency_cm-1": 236, "symmetry": "A1 (∥ c)", "relative_intensity": 6, "raman_active": true, "kinetic_energy": "O 76%, Ta 16%"}, {"frequency_cm-1": 246, "symmetry": "B2 (∥ b)", "relative_intensity": 57, "raman_active": true, "kinetic_energy": "O 73%, Ta 23%"}, {"frequency_cm-1": 249, "symmetry": "A2", "relative_intensity": null, "raman_active": true, "kinetic_energy": "O 95%"}, {"frequency_cm-1": 258, "symmetry": "B1 (∥ a)", "relative_intensity": 1, "raman_active": true, "kinetic_energy": "O 99%"}, {"frequency_cm-1": 261, "symmetry": "B2 (∥ b)", "relative_intensity": 13, "raman_active": true, "kinetic_energy": "O 90%"}, {"frequency_cm-1": 272, "symmetry": "A1 (∥ c)", "relative_intensity": 32, "raman_active": true, "kinetic_energy": "O 65%, Ge 18%, Ta 17%"}, {"frequency_cm-1": 275, "symmetry": "B2 (∥ b)", "relative_intensity": 6, "raman_active": true, "kinetic_energy": "O 89%"}, {"frequency_cm-1": 277, "symmetry": "A1 (∥ c)", "relative_intensity": 0, "raman_active": true, "kinetic_energy": "O 88%"}, {"frequency_cm-1": 279, "symmetry": "B2 (∥ b)", "relative_intensity": 16, "raman_active": true, "kinetic_energy": "O 78%, Ta 18%"}, {"frequency_cm-1": 285, "symmetry": "B1 (∥ a)", "relative_intensity": 2, "raman_active": true, "kinetic_energy": "O 96%"}, {"frequency_cm-1": 286, "symmetry": "A2", "relative_intensity": null, "raman_active": true, "kinetic_energy": "O 97%"}, {"frequency_cm-1": 292, "symmetry": "A2", "relative_intensity": null, "raman_active": true, "kinetic_energy": "O 91%"}, {"frequency_cm-1": 295, "symmetry": "A1 (∥ c)", "relative_intensity": 6, "raman_active": true, "kinetic_energy": "O 85%"}, {"frequency_cm-1": 304, "symmetry": "B1 (∥ a)", "relative_intensity": 9, "raman_active": true, "kinetic_energy": "O 97%"}, {"frequency_cm-1": 307, "symmetry": "B2 (∥ b)", "relative_intensity": 33, "raman_active": true, "kinetic_energy": "O 74%, Ta 16%"}, {"frequency_cm-1": 307, "symmetry": "A1 (∥ c)", "relative_intensity": 37, "raman_active": true, "kinetic_energy": "O 86%"}, {"frequency_cm-1": 369, "symmetry": "B2 (∥ b)", "relative_intensity": 4, "raman_active": true, "kinetic_energy": "O 81%"}, {"frequency_cm-1": 373, "symmetry": "A1 (∥ c)", "relative_intensity": 26, "raman_active": true, "kinetic_energy": "O 80%", "motion": "stretches Ge–O"}, {"frequency_cm-1": 417, "symmetry": "B2 (∥ b)", "relative_intensity": 3, "raman_active": true, "kinetic_energy": "O 94%"}, {"frequency_cm-1": 419, "symmetry": "A1 (∥ c)", "relative_intensity": 25, "raman_active": true, "kinetic_energy": "O 95%", "motion": "stretches Ge–O"}, {"frequency_cm-1": 424, "symmetry": "A1 (∥ c)", "relative_intensity": 9, "raman_active": true, "kinetic_energy": "O 92%"}, {"frequency_cm-1": 446, "symmetry": "B2 (∥ b)", "relative_intensity": 5, "raman_active": true, "kinetic_energy": "O 94%"}, {"frequency_cm-1": 460, "symmetry": "A1 (∥ c)", "relative_intensity": 14, "raman_active": true, "kinetic_energy": "O 85%"}, {"frequency_cm-1": 496, "symmetry": "B2 (∥ b)", "relative_intensity": 33, "raman_active": true, "kinetic_energy": "O 85%"}, {"frequency_cm-1": 526, "symmetry": "B2 (∥ b)", "relative_intensity": 45, "raman_active": true, "kinetic_energy": "O 97%", "motion": "stretches Ta–O"}, {"frequency_cm-1": 534, "symmetry": "A1 (∥ c)", "relative_intensity": 45, "raman_active": true, "kinetic_energy": "O 97%", "motion": "stretches Ta–O"}, {"frequency_cm-1": 591, "symmetry": "A2", "relative_intensity": null, "raman_active": true, "kinetic_energy": "O 98%", "motion": "stretches Ta–O"}, {"frequency_cm-1": 593, "symmetry": "B1 (∥ a)", "relative_intensity": 0, "raman_active": true, "kinetic_energy": "O 99%", "motion": "stretches Ta–O"}, {"frequency_cm-1": 595, "symmetry": "A1 (∥ c)", "relative_intensity": 2, "raman_active": true, "kinetic_energy": "O 97%", "motion": "stretches Ta–O"}, {"frequency_cm-1": 620, "symmetry": "B2 (∥ b)", "relative_intensity": 77, "raman_active": true, "kinetic_energy": "O 96%", "motion": "stretches Ta–O"}, {"frequency_cm-1": 621, "symmetry": "A2", "relative_intensity": null, "raman_active": true, "kinetic_energy": "O 99%", "motion": "stretches Ta–O"}, {"frequency_cm-1": 622, "symmetry": "B1 (∥ a)", "relative_intensity": 92, "raman_active": true, "kinetic_energy": "O 99%", "motion": "stretches Ta–O"}, {"frequency_cm-1": 687, "symmetry": "B2 (∥ b)", "relative_intensity": 20, "raman_active": true, "kinetic_energy": "O 95%", "motion": "stretches Ta–O"}, {"frequency_cm-1": 723, "symmetry": "A1 (∥ c)", "relative_intensity": 32, "raman_active": true, "kinetic_energy": "O 94%", "motion": "stretches Ta–O"}, {"frequency_cm-1": 768, "symmetry": "A1 (∥ c)", "relative_intensity": 5, "raman_active": true, "kinetic_energy": "O 94%", "motion": "stretches Ta–O"}, {"frequency_cm-1": 825, "symmetry": "B2 (∥ b)", "relative_intensity": 0, "raman_active": true, "kinetic_energy": "O 94%", "motion": "stretches Ta–O"}, {"frequency_cm-1": 852, "symmetry": "A1 (∥ c)", "relative_intensity": 11, "raman_active": true, "kinetic_energy": "O 97%", "motion": "stretches Ta–O"}, {"frequency_cm-1": 908, "symmetry": "B2 (∥ b)", "relative_intensity": 0, "raman_active": true, "kinetic_energy": "O 98%", "motion": "stretches Ta–O"}]}}, "ground_state": {"method": "r²SCAN", "program": "dft", "energy_above_hull_meV_per_atom": 160, "magnetic_order": "none"}, "notes_on_the_results": {"notes": ["The mode at 172i cm⁻¹ would give the strongest line if its frequency were real. The second strongest line, at 622 cm⁻¹, is 92% as strong as the strongest, so a small error could make them change places. No line or strength counts as a value, since the structure is unstable.", "The Born charges, as means over directions and each element's atoms, are 3.12 for Ge, 7.08 for Ta and −2.91 for O. A line's dipole needn't follow from the mean Born charges, since their principal values run from 2.17 to 4.11 for Ge and from −6.15 to −1.09 for O.", "An imaginary frequency means that in r²SCAN the crystal would distort along that vibration. Moving the atoms along the vibration at 181i cm⁻¹ would lower the space group to P2_1."]}, "run_times": {"this_property": ["r²SCAN DFPT Γ-point phonons, permittivity and Born charges with their ground state (22 atoms, 80 k-points, further k-points of its own for the field's response): 8.9 min on 4 vCPUs (Intel Xeon 6975P-C)."]}}